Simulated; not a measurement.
{"formula": "AgAu3ZnGa", "space_group": "P2_1/m", "property": "electric field gradients and quadrupole couplings", "method": {"name": "r²SCAN", "program": "dft", "known_error": "These runs use's own PAW data, which differ from the ground state's."}, "notes": ["The gradients are for atoms at rest. Vzz is the tensor's principal value of largest size. A coupling is the size of eQVzz/h, for the isotope's tabulated quadrupole moment Q (Stone, IAEA, INDC(NDS)-0833, 2021). A site's number counts its element's sites in the structure's order.", "Spin–orbit coupling is left out, which can move the gradients at and beside Au. In our tests it moved some heavy elements' by next to nothing, and Bi's in Bi₂Se₃ by over half."], "caution": "Some of these results are doubtful; see the notes after them.", "structure": {"cell": {"a": 6.692, "b": 3.829, "c": 8.545, "beta": 112.91}, "sites": [["Ag", "2e", -0.0015, 0.25, 0.1182], ["Au", "2e", 0.3326, 0.25, 0.4406], ["Au", "2e", 0.3396, 0.25, 0.9832], ["Au", "2e", 0.7171, 0.25, 0.3153], ["Zn", "2e", 0.6317, 0.25, 0.7879], ["Ga", "2e", 0.9832, 0.25, 0.6464]], "relaxed_in": "r²SCAN", "starting_structure": "a calculated one from the Alexandria database"}, "values": {"sites": {"Ag": {"Vzz_1e21_V_per_m2": 2.07, "asymmetry": 0.75}, "Au1": {"Vzz_1e21_V_per_m2": -9.37, "asymmetry": 0.39, "Vzz_axis": "along its bonds to Ag and Zn", "isotope": "197Au", "quadrupole_coupling_size_MHz": 124, "highest_NQR_line_MHz": 63.5}, "Au2": {"Vzz_1e21_V_per_m2": 7.45, "asymmetry": 0.99, "isotope": "197Au", "quadrupole_coupling_size_MHz": 98.6, "highest_NQR_line_MHz": 56.7}, "Au3": {"Vzz_1e21_V_per_m2": -8.35, "asymmetry": 0.29, "Vzz_axis": "at 21° to its shortest bond (to Ga)", "isotope": "197Au", "quadrupole_coupling_size_MHz": 110, "highest_NQR_line_MHz": 56.0}, "Zn": {"Vzz_1e21_V_per_m2": 2.81, "asymmetry": 0.31, "isotope": "67Zn", "quadrupole_coupling_size_MHz": 8.3, "highest_NQR_line_MHz": 2.44}, "Ga": {"Vzz_1e21_V_per_m2": 4.1, "asymmetry": 0.43, "isotope": "69Ga", "quadrupole_coupling_size_MHz": 16.9, "highest_NQR_line_MHz": 8.72}}}, "ground_state": {"method": "r²SCAN", "program": "dft", "energy_above_hull_meV_per_atom": 78, "magnetic_order": "none"}, "notes_on_the_results": {"notes": ["By Löwdin's projections in the DFT code, Au1's d orbitals hold 9.72 electrons, and dxy + dx²−y² − (dxz + dyz)/2 − dz² is −0.01, with z along the axis of Vzz; Au2's d orbitals hold 9.76 electrons, and dxy + dx²−y² − (dxz + dyz)/2 − dz² is 0.00, with z along the axis of Vzz; Au3's d orbitals hold 9.70 electrons, and dxy + dx²−y² − (dxz + dyz)/2 − dz² is −0.01, with z along the axis of Vzz. These counts move charge from anions to cations, so they compare only between sites with like neighbours, and to about 0.03 electron. A positive imbalance makes Vzz more positive, but uneven p orbitals, which aren't counted, often outweigh it.", "The gradient at Au1, Au2 and Au3 is less sure than the known error says. Those of linear gold(I) were 11 to 38% too small, and those of square-planar gold(III) up to 1.9 mm/s off, most of all where the measured one is near zero.", "At Ag, Zn and Ga, a coarser mesh of k-points may change the gradient by up to a quarter, or by 0.04 × 10²¹ V/m² where it is small.", "Where the asymmetry is near 1, Vzz's sign and axis say little."]}, "run_times": {"this_property": ["r²SCAN single point with electric field gradients (12 atoms, 968 k-points): 32 s on 16 vCPUs (Intel Xeon).", "r²SCAN single point with electric field gradients on a coarser k-mesh as a check (12 atoms, 420 k-points): 31 s on 4 vCPUs (Intel Xeon).", "r²SCAN single point (12 atoms, 420 k-points): 16 s on 16 vCPUs (AMD EPYC).", "Together these used 15 vCPU-minutes."]}}